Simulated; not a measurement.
{"formula": "Rb2MnH5", "space_group": "P4/mmm", "property": "Bader charges", "method": {"name": "r²SCAN, with Bader's analysis of the density", "program": "our DFT code", "known_error": "In our tests on over 100 crystals, our DFT code's and VASP's mean charges of an element differed by 0.01 e in the median, and by about 0.3 e at most, in perchlorates, where our DFT code's match a calculation with all the electrons."}, "notes": ["A Bader charge is not an oxidation state: in a salt it's usually smaller, and in an alloy it also counts how the atoms share the space.", "Our own script averages the atoms' charges, and gives any maximum of the density on a bond between two like atoms of a non-metal or metalloid to those atoms.", "The remaining notes are on the crystal's structure and ground state.", "r²SCAN can choose the wrong magnetic order, or give one to a crystal that really has none."], "caution": "The crystal's structure or ground state is in some doubt; see the notes after the results.", "values": {"mean_charges_e": {"Rb": 0.81, "Mn": 1.15, "H": -0.55}, "mean_basin_volumes_Å3": {"Rb": 28.3, "Mn": 11.9, "H": 12.6}}, "structure": {"cell": {"a": 6.038, "c": 4.01}, "sites": [["Rb", "2e", 0, 0.5, 0.5], ["Mn", "1a", 0, 0, 0], ["H", "1b", 0, 0, 0.5], ["H", "4j", 0.1987, 0.1987, 0]], "relaxed_in": "r²SCAN", "starting_structure": "a calculated one, made by putting other elements into a structure from the Materials Project or the Crystallography Open Database and relaxing it with the learned potential PET-OMat"}, "ground_state": {"method": "r²SCAN", "program": "our DFT code", "energy_above_hull_meV_per_atom": 16, "magnetic_order": "antiferromagnetic"}, "notes_on_the_results": {"notes": ["The basins leave out 10% of the cell, where the density is under 0.001 electrons per bohr³.", "The remaining notes are on the crystal's structure and ground state.", "Without a U, the gap in r²SCAN of a compound with moments on an open d shell can be several times too narrow."]}, "run_times": {"this_property": ["Our DFT code, r²SCAN single point with Bader charges (16 atoms, 150 k-points, spin-polarised): 34 s on 4 vCPUs (Intel Xeon)."]}}